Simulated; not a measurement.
{"formula": "Rb2Sc2NpSe6", "space_group": "C2/m", "property": "relaxed structure and formation energy", "method": {"name": "r²SCAN+rVV10", "program": "dft", "known_error": "On compounds of Pa to Cm in our tests, with or without rVV10, it missed over 50 measured formation enthalpies by 0.07 to 0.08 eV per atom and 147 volumes by 2.2% on average."}, "notes": ["A learned potential took the relaxation's first steps, and DFT finished it. No distortion of lower symmetry was looked for, except any that an order of spins or orbitals brings, so the crystal may be unstable against one.", "The values with spin–orbit coupling rest on a further run, with no atom moved and the spins started along c. All the others leave it out. With Pa to Cm we haven't tested the coupling's effect on the formation energy against measurement, and it can differ much between functionals and between programs.", "The hull is built from a list of measured and predicted phases of these elements, in the same method. Most of those were relaxed by a learned potential and then loosely by DFT, which in a few left the potential's cell as it was.", "In our tests the cohesive energies of 22 transition metals missed by 0.4 eV per atom on average, and a compound carries its elements' errors in proportion.", "In our tests the cohesive energies of Th to Cm missed by up to 1 eV per atom.", "A label such as Se1 counts that element's sites, in the structure's order.", "The formation energy is relative to bcc Rb, hcp Sc (ferromagnetic in r²SCAN+rVV10, unlike the real metal; the moments lower that metal by about 40 meV per Sc atom), α-Np and trigonal Se.", "Our list of phases has no other structure of this formula, so none was compared.", "A partly filled 5f shell has several states in r²SCAN, and a calculation can end in one that is up to 0.1 eV per atom above the lowest, with another gap and another ranking of the magnetic orders.", "The moments on neptunium are the spins alone, without the orbital moment, which opposes the spin and is usually as large or larger. The real moments on neptunium, and their order, may be quite different, or they may vanish.", "Neptunium has no stable isotope, so this crystal is radioactive.", "With spin–orbit coupling a gap in r²SCAN+rVV10 is usually too narrow, so it needn't be nearer the real one than the gap without.", "r²SCAN+rVV10 can choose the wrong magnetic order, or give one to a crystal that really has none."], "caution": "Some of these results are doubtful; see the notes after them.", "values": {"formation_energy_eV_per_atom": -1.812, "energy_above_hull_meV_per_atom": 0, "cohesive_energy_eV_per_atom": 4.65, "band_gap_eV": 1.42, "gap_is_direct": false, "least_direct_gap_eV": 1.45, "density_g_per_cm3": 4.84, "volume_Å3_per_atom": 30.33, "magnetic_order": "antiferromagnetic", "kind_of_order_is_decided_in_this_method": true, "net_moment_μB_per_formula_unit": 0.0, "formation_energy_with_spin_orbit_eV_per_atom": -1.809, "band_gap_with_spin_orbit_eV": 1.26, "dimensions_of_bonding": 3, "is_polar": false, "nearest_neighbours_Å": {"Sc–Se": 2.73, "Np–Se": 2.81, "Rb–Se": 3.38}, "neighbours": {"Rb": "6 Se (2 at 3.38, 2 at 3.42 and 2 at 3.43 Å)", "Sc": "6 Se (4 at 2.73 and 2 at 2.74 Å) [ScSe₆ octahedron, angles 86 to 93°]", "Np": "6 Se (4 at 2.81 and 2 at 2.82 Å) [NpSe₆ octahedron, angles 86 to 94°]", "Se1": "2 Sc at 2.73 Å, 1 Np at 2.82 Å and 2 Rb at 3.43 Å", "Se2": "2 Sc at 2.73 and 2.74 Å, 1 Np at 2.81 Å and 2 Rb at 3.38 and 3.42 Å"}, "shortest_distances_of_other_pairs_Å": {"Rb–Rb": 3.97, "Sc–Sc": 3.99, "Sc–Np": 3.99}, "lowest_mixture_of_other_formulas": [{"formula": "Rb3Sc3NpSe8", "space_group": "R-3m", "share_of_atoms": 0.909, "formation_energy_eV_per_atom": -1.826, "structure_is_from": "Alexandria"}, {"formula": "NpSe2", "space_group": "Pbcm", "share_of_atoms": 0.091, "formation_energy_eV_per_atom": -1.643, "structure_is_by_analogy": true}], "energy_above_that_mixture_meV_per_atom": -3}, "structure": {"cell": {"a": 6.9, "b": 12.013, "c": 8.367, "beta": 105.84}, "sites": [["Rb", "4g", 0, 0.1651, 0], ["Sc", "4h", 0, 0.333, 0.5], ["Np", "2c", 0, 0, 0.5], ["Se", "4i", 0.2822, 0, 0.3112], ["Se", "8j", 0.2339, 0.1709, 0.6883]], "relaxed_in": "r²SCAN+rVV10", "before_relaxation": {"source": "a calculated one from the Alexandria database", "space_group": "C2/m", "cell": {"a": 6.953, "b": 12.105, "c": 8.504, "beta": 105.81}, "sites": [["Rb", "4g", 0, 0.1655, 0], ["Sc", "4h", 0, 0.333, 0.5], ["Np", "2c", 0, 0, 0.5], ["Se", "4i", 0.2812, 0, 0.3138], ["Se", "8j", 0.2327, 0.1707, 0.686]]}}, "notes_on_the_results": {"notes": ["Through its 6 Se, Sc shares edges with 3 Sc and 3 Np. Through its 6 Se, Np shares edges with 6 Sc. That count leaves out Rb.", "The relaxed crystal is itself among the listed phases, one from Alexandria.", "Its gap is called direct or indirect in the zone of the magnetic cell, which is twice as large as the crystal's primitive cell and folds its bands. r²SCAN puts the filled 5f levels of neptunium too high and the empty ones too low, so the real gap may be much wider than r²SCAN's.", "Its band edges weren't searched for again with spin–orbit coupling, so its gap with that may be too wide."]}, "run_times": {"relaxation_and_ground_state": ["The learned potential PET-OMat, first guess at the structure, which DFT may not use (11 atoms): 9 s on 4 vCPUs (AMD EPYC).", "r²SCAN+rVV10 single point, 5 runs (11 atoms, spin-polarised): from 28 s (3×3×3 k-mesh, light settings) to 54 s (30 k-points) on 4 vCPUs, summing to 3.6 min.", "r²SCAN+rVV10 single point, 8 runs (spin-polarised): from 29 s (22 atoms, 12 k-points, light settings) to 2.7 min (22 atoms, 72 k-points) on 16 vCPUs, summing to 7.8 min.", "r²SCAN+rVV10 relaxation (11 atoms, 30 k-points, spin-polarised, 6 steps): 85 s on 16 vCPUs (AMD EPYC).", "r²SCAN+rVV10 single point with band energies, 3 runs (22 atoms, spin-polarised): from 70 s (12 k-points, bands at 13 k-points) to 7.8 min (72 k-points, bands at 101 k-points) on 16 vCPUs, summing to 12 min.", "r²SCAN+rVV10+SOC single point with band energies (22 atoms, 12 k-points, bands at 13 k-points): 9.1 min on 16 vCPUs (Intel Xeon).", "Together these used 8.2 vCPU-hours."]}}